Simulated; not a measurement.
{"formula": "SnCO3", "space_group": "Pnma", "property": "Mössbauer parameters", "of": {"nucleus": "119Sn"}, "method": {"name": "r²SCAN+rVV10", "program": "dft", "known_error": "In our tests its isomer shifts missed 27 measured ones by 0.12 mm/s on average, and its splittings were typically a quarter off, and too large for tin(II)."}, "notes": ["The parameters are for atoms at rest. Velocities are for the γ ray of 23.87 keV. The splitting has the sign of eQVzz, for the excited level's tabulated quadrupole moment Q of −132 mb (Stone, IAEA, INDC(NDS)-0833, 2021).", "The isomer shift is against CaSnO₃ or SnO₂, from the density at the nucleus by a straight line that is fitted to the measured shifts of 27 sites. How well it ranks similar crystals hasn't been tested.", "Spin–orbit coupling is left out, which can move the gradients at and beside Sn. In our tests it moved some heavy elements' by next to nothing, and Bi's in Bi₂Se₃ by over half.", "The remaining notes are on the crystal's structure and ground state.", "The gap in r²SCAN+rVV10 is typically 20 to 30% too narrow, by our tests."], "caution": "The crystal's structure or ground state is in some doubt; see the notes after the results.", "structure": {"cell": {"a": 5.903, "b": 5.136, "c": 9.011}, "sites": [["Sn", "4c", 0.2492, 0.25, 0.0744], ["C", "4c", 0.3915, 0.25, 0.6705], ["O", "4c", 0.3975, 0.25, 0.5255], ["O", "8d", 0.116, 0.5322, 0.2392]], "relaxed_in": "r²SCAN+rVV10", "starting_structure": "a guess, made by putting other elements into another crystal's structure, and relaxing or resizing it with learned potentials"}, "values": {"sites": {"Sn": {"isomer_shift_mm_per_s": 3.65, "quadrupole_splitting_mm_per_s": 1.67, "Vzz_1e21_V_per_m2": -19.9, "asymmetry": 0.25, "Vzz_axis": "at 47° to its shortest bond (to O)"}}}, "ground_state": {"method": "r²SCAN+rVV10", "program": "dft", "energy_above_hull_meV_per_atom": 174, "magnetic_order": "none"}, "notes_on_the_results": {"notes": ["By Löwdin's projections, Sn's valence shell holds 1.80 s and 1.19 p electrons, of which the p orbital along the axis of Vzz holds 0.55 electrons, and the two across it 0.32 each on average. These counts move charge from anions to cations, so they compare only between sites with like neighbours, and to about 0.03 electron. In our tests such counts followed large changes of a gradient, but not always those of about 10%. In a few test crystals an s electron was worth about +3.6 mm/s of shift, and a p electron −0.4.", "The remaining notes are on the crystal's structure and ground state.", "Learned potentials relaxed some other structures of this formula and put them higher, and DFT didn't calculate them, so one may still be lower."]}, "run_times": {"this_property": ["r²SCAN+rVV10 single point with electric field gradients (20 atoms, 150 k-points): 9 s on 16 vCPUs (AMD EPYC).", "r²SCAN+rVV10 single point (20 atoms, 150 k-points): 11 s on 16 vCPUs (AMD EPYC).", "Together these used 5.3 vCPU-minutes."]}}